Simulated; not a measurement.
{"formula": "Ba3NiTa2O9", "space_group": "P-3m1", "property": "electronic permittivity and Born charges", "method": {"name": "HSE06 perturbation theory, with the ions held, on the structure from r²SCAN+U (U = 2.4 eV on Ni), in its magnetic order and averaged over that order's domains", "program": "dft", "known_error": "In our tests of HSE06 on 15 magnetic insulators, beside four in which it gave no value or didn't finish, the electronic permittivity was typically 6% from the measured one, and no crystal's mean error was much over 10%, except in two compounds of Eu, whose values were 20 and 51% too high."}, "notes": ["The indices and the reflectance, at normal incidence, hold well below the gap and above the vibrations, and the polarisability is by Clausius and Mossotti's relation. A single permittivity is a mean over directions, and the single index and the reflectance follow from the mean electronic permittivity. The principal indices are listed lowest first, and the birefringence is their spread.", "Tensors have x along a and y in the plane of a and b, and a Born tensor is that of the atom at its site's listed position, with a row for each direction of the field. An element's sites are numbered in the structure's order.", "The structure's stability wasn't tested in HSE06.", "The values leave out spin–orbit coupling.", "The remaining notes are on the crystal's structure and ground state.", "In our tests on oxides of divalent Mn or Ni, the gap in r²SCAN with a U was mostly too narrow, by up to 1.8 eV.", "With spin–orbit coupling a gap in r²SCAN+U is usually too narrow, so it needn't be nearer the real one than the gap without.", "r²SCAN+U can choose the wrong magnetic order, or give one to a crystal that really has none."], "caution": "Some of these results are doubtful; see the notes after them.", "structure": {"cell": {"a": 5.764, "c": 7.09}, "sites": [["Ba", "1a", 0, 0, 0], ["Ba", "2d", "1/3", "2/3", 0.3387], ["Ni", "1b", 0, 0, 0.5], ["Ta", "2d", "1/3", "2/3", 0.8233], ["O", "3e", 0.5, 0, 0], ["O", "6i", 0.1715, 0.8285, 0.6751]], "relaxed_in": "r²SCAN+U (U = 2.4 eV on Ni)", "starting_structure": "a measured one from the Crystallography Open Database"}, "values": {"electronic_permittivity": 4.34, "refractive_index": 2.08, "principal_refractive_indices": [2.072, 2.088, 2.088], "birefringence": 0.015, "reflectance_below_the_gap": 0.123, "electronic_polarisability_Å3_per_formula_unit": 25.6, "electronic_permittivity_tensor": [[4.36, 0, 0], [0, 4.36, 0], [0, 0, 4.3]], "born_charges_e": [{"site": "Ba1", "mean": 2.77, "tensor": [[2.96, 0, 0], [0, 2.96, 0], [0, 0, 2.39]]}, {"site": "Ba2", "mean": 2.8, "tensor": [[2.7, 0, 0], [0, 2.7, 0], [0, 0, 2.98]]}, {"site": "Ni", "mean": 2.59, "tensor": [[2.56, 0, 0], [0, 2.56, 0], [0, 0, 2.63]]}, {"site": "Ta", "mean": 6.6, "tensor": [[6.72, 0, 0], [0, 6.72, 0], [0, 0, 6.36]]}, {"site": "O1", "mean": -2.93, "tensor": [[-1.9, 0, 0], [0, -3.97, -1.59], [0, -1.43, -2.92]]}, {"site": "O2", "mean": -2.56, "tensor": [[-2.95, 0.62, -0.78], [0.62, -2.24, 0.45], [-0.8, 0.46, -2.49]]}]}, "ground_state": {"method": "r²SCAN+U", "program": "dft", "energy_above_hull_meV_per_atom": 0, "magnetic_order": "antiferromagnetic"}, "notes_on_the_results": {"notes": ["The field's k-mesh was a little too coarse. So HSE06's response is corrected by half of the change that PBEsol+U shows from that mesh to a converged one, since HSE06's electronic permittivity changed by about that share in our tests. Uncorrected, the mean electronic permittivity is 4.30."]}, "run_times": {"this_property": ["HSE06 single point (30 atoms, 9 k-points, spin-polarised): 3.2 min on 16 vCPUs (AMD EPYC).", "HSE06 DFPT permittivity and Born charges with their ground state (30 atoms, 9 k-points, spin-polarised): 18 min on 32 vCPUs (AMD EPYC).", "PBEsol+U single point (30 atoms, 24 k-points, spin-polarised): 16 s on 4 vCPUs (AMD EPYC).", "PBEsol+U single point (30 atoms, 108 k-points, spin-polarised): 41 s on 16 vCPUs (AMD EPYC).", "PBEsol+U single point with band energies, 3 runs (30 atoms, 108 k-points, spin-polarised): from 27 s (bands at 10 k-points) to 56 s (bands at 75 k-points) on 16 vCPUs (AMD EPYC), summing to 1.9 min.", "PBEsol+U DFPT permittivity and Born charges with their ground state, 2 runs (30 atoms, spin-polarised): 2.6 min (9 k-points) and 3.2 min (24 k-points, 96-point k-mesh for the field's response in a reduced basis) on 16 vCPUs.", "Together these used 13 vCPU-hours."]}}